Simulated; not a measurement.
{"formula": "Ag3CuS2", "space_group": "I4_1/amd", "property": "relaxed structure and ground state", "method": {"name": "rVV10", "program": "VASP 6.6.1", "in_general": "The crystal is relaxed with density functional theory in VASP, a plane-wave PAW code, using rVV10, a nonlocal van der Waals functional, with spin. DFT starts from a learned potential's guess (PET-MAD or PET-OMat) where that lies near the starting structure, and from the starting structure too where the guess goes far. A few collinear magnetic orders are tried wherever a moment survives, and the relaxation keeps the starting symmetry unless such an order lowers it. All this is at 0 K, for perfectly ordered crystals, without zero-point energy, spin–orbit coupling or a Hubbard U. VASP gives the energies, forces and stresses, and our own optimiser moves the atoms and the cell, with the stress corrected for the finite cutoff."}, "structure": {"origin_choice": 2, "cell": {"a": 8.646, "c": 12.215}, "sites": [["Ag", "8c", 0, 0, 0], ["Ag", "16g", 0.316, 0.566, 0.875], ["Cu", "8e", 0, 0.25, 0.2218], ["S", "16h", 0, -0.0029, 0.2119]], "relaxed_in": "rVV10", "starting_structure": "a measured one from the Crystallography Open Database", "before_relaxation": {"space_group": "I4_1/amd", "origin_choice": 2, "cell": {"a": 8.671, "c": 11.757}, "sites": [["Ag", "8c", 0, 0, 0], ["Ag", "16g", 0.3119, 0.5619, 0.875], ["Cu", "8e", 0, 0.25, 0.2153], ["S", "16h", 0, 0.001, 0.2125]]}}, "values": {"volume_Å3_per_atom": 19.02, "density_g_per_cm3": 6.57, "formation_energy_eV_per_atom": -0.057, "band_gap_eV": 0.12, "least_direct_gap_eV": 0.12, "magnetic_order": "none"}, "measured": ["Measured at an unlisted temperature: a = 8.671 Å and c = 11.757 Å (Baker et al., Australian Journal of Chemistry, 1992; COD 9012598). The relaxed volume is 3.3% larger. In the measured cell, the relaxed fractional coordinates put every atom within 0.08 Å of its measured place."], "notes_on_the_results": {"notes": ["Relaxed Ag₃CuS₂: space group I4_1/amd, 24 atoms in the primitive cell, 19.02 Å³ per atom, 6.57 g/cm³", "Neighbours: Ag1 has 6 S (2 at 2.59 and 4 at 3.07 Å, the nearest two 180° apart) and 4 Ag at 3.18 Å [AgS₆ octahedron, uneven bonds, angles 81 to 99°]. Ag2 has 4 S (2 at 2.62 and 2 at 2.99 Å), 4 Cu (2 at 2.93 and 2 at 3.38 Å) and 6 Ag (4 at 3.18 and 2 at 3.26 Å). Cu has 2 S at 2.19 Å (174° apart) and 10 Ag (4 at 2.93, 4 at 3.38 and 2 at 3.47 Å). S has 1 Cu at 2.19 Å and 7 Ag (3 at 2.59 to 2.62 and 4 at 2.99 to 3.07 Å). The shortest Cu–Cu distance is 3.74 Å.", "Formation energy: −0.057 eV per atom, from fcc Ag (space group Fm-3m), fcc Cu (space group Fm-3m) and orthorhombic S₈ (space group Fddd).", "Magnetism: no moments survive from a start with parallel spins.", "Band gap (rVV10): 0.12 eV, direct, at Γ."]}, "run_times": {"this_calculation": ["VASP, rVV10 single point, 3 runs (24 atoms): from 3.4 min (4×4×4 k-mesh) to 5.0 min (16 k-points, spin-polarised, light settings) on 32 vCPUs (AMD EPYC), summing to 12 min.", "The learned potential PET-OMat, finite-difference Hessian to precondition DFT's relaxation (24 atoms): 11 s on 4 vCPUs (AMD EPYC).", "VASP, rVV10 relaxation (24 atoms, 3×3×3 k-mesh, 4 steps): 6.1 min on 32 vCPUs (AMD EPYC).", "VASP, rVV10 single point with band energies (24 atoms, 75 k-points, bands at 62 k-points): 9.8 min on 32 vCPUs (AMD EPYC).", "Together these used 15 vCPU-hours."]}}